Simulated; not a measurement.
{"formula": "YRhPd2Ga4", "space_group": "R-3m", "property": "optical response and colour of a metal", "method": {"name": "r²SCAN", "program": "dft", "known_error": "In our tests on 21 metals, its reflectance near 633 nm missed the measured one by 4 percentage points in the median, but by 19 to 28 in copper, TiN and AuAl₂, and in an earlier test by 38 in VN."}, "notes": ["The spectrum is that of independent particles, without local fields or spin–orbit coupling. The free electrons' damping isn't calculated, but taken as 0.1 eV. The transitions between bands are smeared by 0.1 eV, and their lifetimes, which would smooth peaks and dips, are left out.", "A reflectance is a flat surface's at normal incidence, and the colour is that of its mirror reflection in daylight. They and ε are means over polarisations. The film is free-standing and has that mean ε, and the sunlight is AM1.5G. The sphere is far smaller than the wavelength, and a value for a range is a mean over photon energy.", "The lowest plasmon is taken as the first energy at which ε₁ rises through zero with an ε₂ under 2, or under 5 if that zero is sharp. The strongest peak of energy loss can lie far higher. Over 8 eV ε₁ often grazes zero, so the plasmon can be many eV wide, and another zero could have counted. Its energy hasn't been tested against measurement."], "structure": {"cell": {"a": 4.22, "c": 26.191}, "sites": [["Y", "3a", 0, 0, 0], ["Rh", "3b", 0, 0, 0.5], ["Pd", "6c", 0, 0, 0.2368], ["Ga", "6c", 0, 0, 0.1332], ["Ga", "6c", 0, 0, 0.4]], "relaxed_in": "r²SCAN", "starting_structure": "a calculated one from the Alexandria database"}, "values": {"unscreened_plasma_energy_of_free_electrons_eV": 4.68, "least_unscreened_plasma_energy_over_polarisations_eV": 2.97, "polarisation_of_plasmon_and_onset": "across c", "lowest_plasmon_eV": 14.83, "interband_onset_eV": null, "reflectance_percent": {"450 nm": 44, "550 nm": 48, "633 nm": 54, "650 nm": 55}, "permittivity_at_633_nm": {"ε1": -3.6, "ε2": 15}, "interband_ε2": {"0.5 eV": 61, "0.75 eV": 62, "1 eV": 28, "1.25 eV": 20, "1.5 eV": 16, "2 eV": 14, "3 eV": 12, "5 eV": 7.5}, "plasmonic_quality_−ε1/ε2_at_633_nm": 0.24, "colour_CIELAB": {"L*": 76, "a*": 2, "b*": 5, "C*": 6}, "sunlight_absorbed_by_an_opaque_piece_percent": 41, "daylight_through_a_10_nm_film_percent": 33, "width_of_hyperbolic_range_eV": 0.0, "absorption_of_a_small_sphere_in_water_um2_per_um3": {"400 to 700 nm": 20, "700 to 1350 nm": 6.5}, "mean_interband_ε2_from_800_to_2500_nm": 36}, "ground_state": {"method": "r²SCAN", "program": "dft", "energy_above_hull_meV_per_atom": 91, "magnetic_order": "none"}, "notes_on_the_results": {"notes": ["The free electrons' plasma energy is 4.68 eV (5.3 across c and 3.0 along c). The plasmon is given for light polarised across c, where the crystal conducts best. That polarisation's ε₁ first rises through zero at 2.74 eV, but with an ε₂ of 11 that is too damped to count as a plasmon. The lowest zero that is sharp, or has little loss, is the plasmon at 14.83 eV.", "For light polarised across c, the ε₂ of the transitions between bands is already over 1 at 0.3 eV, the lowest energy that is looked at, so no onset is given. A clear window, in which it stays under 1 just above the plasmon, is looked for only where the plasmon lies under 5 eV.", "At 633 nm, depending on the polarisation, it reflects 57% across c and 49% along c, a contrast of 8 points.", "The absorption of a small sphere of it in water has no strong, clear peak between 0.5 and 5 eV, but rises to 56 μm² per μm³ by 5 eV. The sphere's plasmon needs ε₁ near −3.5 and a small ε₂.", "From 3.21 eV to 5.15 eV, ε₁ is negative for one polarisation and positive for another, and that is the widest of several such stretches. But to count as hyperbolic it has to be larger in size than ε₂ in both, and no such range is 0.05 eV wide. Within that stretch it comes nearest at 4.44 eV, where ε is −0.91 + 7.5i across c and 1.5 + 6.6i along c."]}, "run_times": {"this_property": ["r²SCAN single point with independent-particle optics (8 atoms, 400 k-points, 121 bands, k·p interpolation between the k-points): 1.9 min on 4 vCPUs (Intel Xeon)."]}}